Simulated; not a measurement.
{"formula": "SrYAgS3", "space_group": "P2_1/m", "property": "infrared spectrum", "method": {"name": "r²SCAN, from the harmonic vibrations at Γ and the Born charges", "program": "dft", "known_error": "In our tests of r²SCAN on 200 measured infrared and Raman lines of 41 crystals, half of the frequencies were within 1.6% and nine in ten within 7%, soft ones worst, but no intensity was compared with a measurement."}, "notes": ["By symmetry, the optical modes are 12Ag + 6Bg, seen in Raman spectra alone; and 5Au + 10Bu, seen in infrared spectra alone.", "Only a few kinds of bond are examined in naming a mode's motion, so it may also stretch others.", "The lines are at their harmonic, transverse frequencies. Stability away from Γ wasn't calculated. Intensities are areas, averaged over directions and for a mole of the formula as it's written. A relative one has the largest as 100, and is null where symmetry forbids the line. Brackets give the direction of the field that is absorbed. Only the main shares of the kinetic energy are given.", "The remaining notes are on the crystal's structure and ground state.", "r²SCAN puts Cu's and Ag's filled d levels too high, so such a compound's gap is typically 0.6 to 1.1 eV too narrow, and can close."], "caution": "The crystal's structure or ground state is in some doubt; see the notes after the results.", "values": {"infrared_active_lines": 15, "strongest_line_cm-1": 178, "its_intensity_km_per_mol": 625, "total_intensity_km_per_mol": 2280, "highest_polar_longitudinal_frequency_cm-1": 308, "lines": [{"frequency_cm-1": 54, "symmetry": "Bu (⊥ b)", "relative_intensity": 0, "raman_active": false, "kinetic_energy": "Ag 52%, Sr 27%"}, {"frequency_cm-1": 55, "symmetry": "Ag", "relative_intensity": null, "raman_active": true, "kinetic_energy": "Ag 39%, Sr 32%, Y 19%"}, {"frequency_cm-1": 64, "symmetry": "Au (∥ b)", "relative_intensity": 0, "raman_active": false, "kinetic_energy": "Ag 62%"}, {"frequency_cm-1": 69, "symmetry": "Ag", "relative_intensity": null, "raman_active": true, "kinetic_energy": "Ag 42%, Sr 32%"}, {"frequency_cm-1": 77, "symmetry": "Bg", "relative_intensity": null, "raman_active": true, "kinetic_energy": "Sr 82%"}, {"frequency_cm-1": 94, "symmetry": "Bu (⊥ b)", "relative_intensity": 2, "raman_active": false, "kinetic_energy": "Ag 57%, Sr 18%, S 15%"}, {"frequency_cm-1": 96, "symmetry": "Bg", "relative_intensity": null, "raman_active": true, "kinetic_energy": "Y 55%, Ag 21%, S 17%"}, {"frequency_cm-1": 98, "symmetry": "Au (∥ b)", "relative_intensity": 0, "raman_active": false, "kinetic_energy": "Sr 59%, Y 36%"}, {"frequency_cm-1": 99, "symmetry": "Ag", "relative_intensity": null, "raman_active": true, "kinetic_energy": "Sr 57%, Ag 23%, Y 15%"}, {"frequency_cm-1": 112, "symmetry": "Bu (⊥ b)", "relative_intensity": 8, "raman_active": false, "kinetic_energy": "Sr 41%, Y 30%, S 19%"}, {"frequency_cm-1": 116, "symmetry": "Bg", "relative_intensity": null, "raman_active": true, "kinetic_energy": "Ag 61%, Y 18%"}, {"frequency_cm-1": 122, "symmetry": "Ag", "relative_intensity": null, "raman_active": true, "kinetic_energy": "Ag 73%, Sr 18%"}, {"frequency_cm-1": 133, "symmetry": "Ag", "relative_intensity": null, "raman_active": true, "kinetic_energy": "Y 44%, Sr 35%"}, {"frequency_cm-1": 144, "symmetry": "Bu (⊥ b)", "relative_intensity": 42, "raman_active": false, "kinetic_energy": "Sr 59%, S 27%"}, {"frequency_cm-1": 165, "symmetry": "Bu (⊥ b)", "relative_intensity": 74, "raman_active": false, "kinetic_energy": "S 65%, Y 23%", "motion": "stretches Ag–S"}, {"frequency_cm-1": 168, "symmetry": "Ag", "relative_intensity": null, "raman_active": true, "kinetic_energy": "Y 42%, S 36%, Sr 21%"}, {"frequency_cm-1": 178, "symmetry": "Au (∥ b)", "relative_intensity": 100, "raman_active": false, "kinetic_energy": "S 75%, Y 21%"}, {"frequency_cm-1": 187, "symmetry": "Bg", "relative_intensity": null, "raman_active": true, "kinetic_energy": "S 85%"}, {"frequency_cm-1": 191, "symmetry": "Au (∥ b)", "relative_intensity": 0, "raman_active": false, "kinetic_energy": "S 90%", "motion": "stretches Ag–S"}, {"frequency_cm-1": 195, "symmetry": "Ag", "relative_intensity": null, "raman_active": true, "kinetic_energy": "S 89%", "motion": "stretches Ag–S"}, {"frequency_cm-1": 206, "symmetry": "Bu (⊥ b)", "relative_intensity": 34, "raman_active": false, "kinetic_energy": "S 72%, Y 21%", "motion": "stretches Ag–S"}, {"frequency_cm-1": 215, "symmetry": "Au (∥ b)", "relative_intensity": 36, "raman_active": false, "kinetic_energy": "S 91%"}, {"frequency_cm-1": 219, "symmetry": "Bg", "relative_intensity": null, "raman_active": true, "kinetic_energy": "S 85%", "motion": "stretches Ag–S"}, {"frequency_cm-1": 224, "symmetry": "Ag", "relative_intensity": null, "raman_active": true, "kinetic_energy": "S 85%, Y 15%"}, {"frequency_cm-1": 228, "symmetry": "Bg", "relative_intensity": null, "raman_active": true, "kinetic_energy": "S 92%"}, {"frequency_cm-1": 232, "symmetry": "Ag", "relative_intensity": null, "raman_active": true, "kinetic_energy": "S 88%"}, {"frequency_cm-1": 235, "symmetry": "Bu (⊥ b)", "relative_intensity": 2, "raman_active": false, "kinetic_energy": "S 88%"}, {"frequency_cm-1": 242, "symmetry": "Bu (⊥ b)", "relative_intensity": 47, "raman_active": false, "kinetic_energy": "S 64%, Y 30%"}, {"frequency_cm-1": 246, "symmetry": "Ag", "relative_intensity": null, "raman_active": true, "kinetic_energy": "S 69%, Y 29%"}, {"frequency_cm-1": 265, "symmetry": "Ag", "relative_intensity": null, "raman_active": true, "kinetic_energy": "S 92%"}, {"frequency_cm-1": 273, "symmetry": "Bu (⊥ b)", "relative_intensity": 10, "raman_active": false, "kinetic_energy": "S 92%"}, {"frequency_cm-1": 278, "symmetry": "Bu (⊥ b)", "relative_intensity": 7, "raman_active": false, "kinetic_energy": "S 96%"}, {"frequency_cm-1": 293, "symmetry": "Ag", "relative_intensity": null, "raman_active": true, "kinetic_energy": "S 97%", "motion": "stretches Ag–S"}]}, "structure": {"cell": {"a": 8.208, "b": 4.027, "c": 8.9, "beta": 104.22}, "sites": [["Ag", "2e", 0.0955, 0.25, 0.0861], ["Sr", "2e", 0.1981, 0.25, 0.7373], ["Y", "2e", 0.6732, 0.25, 0.6651], ["S", "2e", 0.1042, 0.25, 0.3708], ["S", "2e", 0.5606, 0.25, 0.346], ["S", "2e", 0.7456, 0.25, 0.986]], "relaxed_in": "r²SCAN", "starting_structure": "a calculated one from the Alexandria database"}, "ground_state": {"method": "r²SCAN", "program": "dft", "energy_above_hull_meV_per_atom": 22, "magnetic_order": "none"}, "notes_on_the_results": {"notes": ["The Born charges, as means over directions and each element's atoms, are 0.66 for Ag, 2.76 for Sr, 3.61 for Y and −2.34 for S. A line's dipole needn't follow from the mean Born charges, since their principal values run from 2.30 to 4.32 for Y and from −2.85 to −1.54 for S.", "The remaining notes are on the crystal's structure and ground state.", "Another structure of this formula, one from OQMD in space group C2/m, lies 19 meV per atom below the crystal."]}, "run_times": {"this_property": ["r²SCAN DFPT Γ-point phonons, permittivity and Born charges with their ground state (12 atoms, 80 k-points, further k-points of its own for the field's response): 90 s on 16 vCPUs (Intel Xeon)."]}}